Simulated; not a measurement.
{"formula": "BaZrV2O8", "space_group": "P-3m1", "property": "orbital make-up of the electronic states", "method": {"name": "r²SCAN, with Löwdin's projections of the states", "program": "our DFT code", "known_error": "In our tests on 61 crystals, our DFT code and VASP agreed within 0.05 eV on a centre and 1 point on a share nine times in ten, but another choice of orbitals often changes a share by 10 to 60% of itself, and typically moves a centre by 0.1 eV, or by 0.3 for an early metal's d and 0.7 for a metal's p."}, "notes": ["Our DFT code projects the states on free atoms' orbitals, made orthogonal by Löwdin's method, and our own script averages over energy, so counts and shares are approximate.", "A shell's centre is the mean energy of the middle 80% of its filled states, over all its element's atoms, and its marks are the means around their 10% and 90% points. Its count includes its share of the bonds, so a formally empty shell has one too.", "What a shell has below the lowest energy that is counted, as in the 2s bands of N, O and F, is left out, so its count can be short.", "Energies are from the valence-band top, and states are counted down to −12 eV, or −17 for Ba 5p. A shell may have gaps between its marks, so its centre is a mean and needn't be a level. Weight in a distant band can pull a mark far out, and the centre too.", "The shares of the highest filled and the lowest empty state are means over any states that are degenerate with them. Those within 0.3 eV can differ, since a flatter band nearby can outweigh that state.", "The rest of the states lies in shells that aren't named, such as most elements' outer s, or in no orbital, as between the atoms. Most metals' empty p shells aren't projected on, so their neighbours' counts and shares take in part of that weight.", "The empty d shell of Ba is projected on for the shares, and not for the counts.", "The d shell of Ba is wide enough to take in part of the neighbours' states, so its weight in the filled states can be too high.", "These states are calculated without spin–orbit coupling, which would split Ba 5p.", "The remaining notes are on the crystal's structure and ground state.", "In our tests on thirteen oxides of pentavalent V, the gap in r²SCAN was from 13% narrower than the measured one to 30% wider, and more often wider."], "structure": {"cell": {"a": 5.627, "c": 7.311}, "sites": [["Ba", "1a", 0, 0, 0], ["Zr", "1b", 0, 0, 0.5], ["V", "2d", "1/3", "2/3", 0.2462], ["O", "2d", "1/3", "2/3", 0.0217], ["O", "6i", 0.1648, 0.8352, 0.3196]], "relaxed_in": "r²SCAN", "starting_structure": "a calculated one, made by putting other elements into a structure from the Materials Project or the Crystallography Open Database and relaxing it with the learned potential PET-OMat"}, "values": {"filled_shells": {"Ba 5p": {"electrons_per_atom": 5.9, "centre_eV": -10.28, "lower_mark_eV": -10.3, "upper_mark_eV": -9.9}, "Zr 4d": {"electrons_per_atom": 1.7, "centre_eV": -3.17, "lower_mark_eV": -4.1, "upper_mark_eV": -1.4}, "V 3d": {"electrons_per_atom": 2.9, "centre_eV": -2.94, "lower_mark_eV": -4.0, "upper_mark_eV": -1.9}, "O 2p": {"electrons_per_atom": 4.9, "centre_eV": -1.92, "lower_mark_eV": -3.7, "upper_mark_eV": -0.4}}, "shares_within_0.3_eV_of_the_valence_band_top_percent": {"O 2p": 98, "V 3d": 1, "the rest": 1}, "shares_within_0.3_eV_of_the_conduction_band_bottom_percent": {"V 3d": 61, "Zr 4d": 22, "O 2p": 14, "Ba 5d": 1, "the rest": 2}, "shares_of_the_highest_filled_state_percent": {"O 2p": 99, "the rest": 1}, "shares_of_the_lowest_empty_state_percent": {"V 3d": 63, "Zr 4d": 24, "O 2p": 9, "Ba 5d": 2, "the rest": 1}}, "ground_state": {"method": "r²SCAN", "program": "our DFT code", "energy_above_hull_meV_per_atom": 0, "magnetic_order": "none"}, "notes_on_the_results": {"notes": ["The highest energy at which Ba 5p holds most of the states is −10.20 eV, and the next band begins 6.00 eV above that."]}, "run_times": {"this_property": ["Our DFT code, r²SCAN single point with density of states, 2 runs (12 atoms, 100 k-points, 1,152-point k-mesh for the density of states): 10 to 11 s each on 16 vCPUs (AMD EPYC).", "Of these, the runs added for the analysis of the shells (methods run: r²SCAN) used 2.7 vCPU-minutes.", "Of these, the runs added for the analysis of the band edges (methods run: r²SCAN) used 2.9 vCPU-minutes.", "A calculation may also rest on runs that weren't added for it."]}}